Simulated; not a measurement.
{"formula": "Co2Si", "space_group": "Pnma", "property": "electric field gradients and quadrupole couplings", "method": {"name": "r²SCAN", "program": "dft", "known_error": "In our tests on 74 crystals, none a known magnet or with a U, 83 quadrupole couplings lay typically 10% from the measured ones, but small ones can be far off, and in four salts with nearly degenerate d orbitals Fe's Mössbauer splittings were mostly 1.6 to 3 times too large."}, "notes": ["The gradients are for atoms at rest. Vzz is the tensor's principal value of largest size. A coupling is the size of eQVzz/h, for the isotope's tabulated quadrupole moment Q (Stone, IAEA, INDC(NDS)-0833, 2021). A site's number counts its element's sites in the structure's order.", "The gradients are those of the magnetic state, whose order, uneven filling of the orbitals or slight distortion can give a site a gradient or an asymmetry that the structure's symmetry forbids. Where it makes a site's atoms differ, the largest is given. An NQR line leaves out the hyperfine field of that order, which would split it.", "The remaining notes are on the crystal's structure and ground state.", "r²SCAN puts the magnetic metals Cr, Fe and Co too low in energy beside many of their compounds, so one that has been made can seem unstable, most of all where that element is among its competing phases.", "r²SCAN can give a metal moments that are too large, or that the real one lacks, and can choose the wrong order."], "caution": "Some of these results are doubtful; see the notes after them.", "values": {"sites": {"Co1": {"Vzz_1e21_V_per_m2": 2.58, "asymmetry": 0.45, "Vzz_axis": "at 55° to its shortest bond (to Si)", "isotope": "59Co", "quadrupole_coupling_size_MHz": 26.2, "highest_NQR_line_MHz": 5.49}, "Co2": {"Vzz_1e21_V_per_m2": -2.32, "asymmetry": 0.47, "Vzz_axis": "along b", "isotope": "59Co", "quadrupole_coupling_size_MHz": 23.5, "highest_NQR_line_MHz": 4.93}, "Si": {"Vzz_1e21_V_per_m2": 3.14, "asymmetry": 0.16}}}, "structure": {"cell": {"a": 4.853, "b": 3.705, "c": 6.966}, "sites": [["Co", "4c", 0.0353, 0.25, 0.2211], ["Co", "4c", 0.1727, 0.25, 0.5633], ["Si", "4c", 0.2009, 0.25, 0.8961]], "relaxed_in": "r²SCAN", "starting_structure": "a measured one from the Crystallography Open Database"}, "ground_state": {"method": "r²SCAN", "program": "dft", "energy_above_hull_meV_per_atom": 4, "magnetic_order": "ferromagnetic"}, "notes_on_the_results": {"notes": ["By Löwdin's projections, Co1's d orbitals hold 7.93 electrons, and dxy + dx²−y² − (dxz + dyz)/2 − dz² is +0.10, with z along the axis of Vzz; Co2's d orbitals hold 8.02 electrons, and dxy + dx²−y² − (dxz + dyz)/2 − dz² is −0.04, with z along the axis of Vzz. These counts move charge from anions to cations, so they compare only between sites with like neighbours, and to about 0.03 electron. A positive imbalance makes Vzz more positive, but uneven p orbitals, which aren't counted, often outweigh it.", "At Si, a coarser mesh of k-points may change the gradient by up to a quarter, or by 0.04 × 10²¹ V/m² where it is small.", "The remaining notes are on the crystal's structure and ground state.", "Learned potentials relaxed some other structures of this formula and put them higher, and DFT didn't calculate them, so one may still be lower."]}, "run_times": {"this_property": ["r²SCAN single point with electric field gradients, 2 runs (12 atoms, spin-polarised): 46 s (1,512 k-points) and 51 s (700 k-points) on 16 vCPUs.", "r²SCAN single point (12 atoms, 700 k-points, spin-polarised): 56 s on 16 vCPUs (Intel Xeon).", "Together these used 41 vCPU-minutes."]}}